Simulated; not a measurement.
{"formula": "AlAs", "space_group": "F-43m", "property": "sound speeds, the Debye temperature, and rough estimates of the thermal conductivity", "method": {"name": "Christoffel's equation for sound, starting from the crystal as relaxed in RPBE", "program": "dft", "run_in": "RPBE", "by_quantity": ["Debye temperature, longitudinal speed of sound, transverse speed of sound: RPBE, from the elastic constants"], "in_general": "The elastic constants, from strained cells in the ground state's own method, give the speeds and the Debye temperature. Cahill's model gives the conductivity of a glass, and Slack's formula a rough one for the crystal, with no scattering calculated and the anharmonicity guessed from Poisson's ratio. In our test on 51 measured crystals, with r²SCAN's elastic constants, Slack's was typically off by a factor of 2.6, either way. The ground state's own program gives the stresses. Our own scripts fit the elastic constants to them, and apply the published formulas."}, "values": {"longitudinal_sound_speed_of_a_polycrystal_in_km/s": 5.75, "shear_sound_speed_of_a_polycrystal_in_km/s": 3.36, "Debye_mean_of_the_sound_speeds_in_km/s": 3.7, "highest_sound_speed_in_any_direction_in_km/s": 6.09, "lowest_sound_speed_in_any_direction_in_km/s": 2.81, "acoustic_impedance_of_a_polycrystal_in_MRayl": 20.2, "Debye_temperature_from_the_elastic_constants_in_K": 381, "least_lattice_thermal_conductivity_at_300_K_by_Cahill's_model_in_W/(m_K)": 0.75, "lattice_thermal_conductivity_at_300_K_by_Slack's_formula_in_W/(m_K)": 25.8}, "structure": {"cell": {"a": 5.772}, "sites": [["Al", "4a", 0, 0, 0], ["As", "4c", 0.25, 0.25, 0.25]], "relaxed_in": "RPBE", "starting_structure": "a measured one from the Crystallography Open Database"}, "notes_on_the_results": {"notes": ["Sound, from the elastic constants by the DFT code's RPBE: in a polycrystal 5.75 km/s lengthwise and 3.36 in shear, from a bulk modulus of 63.5 GPa, a shear modulus of 39.7 GPa and a density of 3.52 g/cm³. Its acoustic impedance is 20.2 MRayl.", "The three waves' speeds in km/s are 5.34, 3.79 and 3.79 along a. Over all directions they range from 2.81 to 6.09.", "Debye temperature: 381 K, from a mean speed of 3.70 km/s, which is over the single crystal's directions and weights the slowest waves most.", "Cahill's model gives 0.75 W/(m K) at 300 K for the conductivity that its lattice would have as a glass, which is roughly the least that it could have.", "Slack's formula gives 26 W/(m K) at 300 K, for 2 atoms in the primitive cell and a Grüneisen parameter of 1.46, which is only guessed from Poisson's ratio, 0.24. No scattering of phonons was calculated."]}, "run_times": {"this_calculation": ["RPBE relaxation in a fixed cell for the elastic constants, 2 runs (2 atoms, 7×7×7 k-mesh, 3 steps): 3 s each on 4 vCPUs (Intel Xeon)."]}}